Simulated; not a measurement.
{"title": "First ligand exchange, on Si(100)-(2×1), with one OH and one H on each dimer, and every OH on the same side of the row: SiH(NMe₂)₃ binds at O–H and loses NMe₂ as HNMe₂", "sort": "first ligand exchange", "process": "Steps of this sort occur in a precursor's half-cycle of atomic layer deposition. These molecules and this surface are one of many combinations that were calculated for comparison, and need not be a working process.", "equation": "O–H* + SiH(NMe₂)₃ → O–SiH(NMe₂)₂* + HNMe₂", "notation": "A star marks what is bound to the surface. NMe₂ is dimethylamido.", "surface": "Si(100)-(2×1), with one OH and one H on each dimer, and every OH on the same side of the row", "molecules": ["SiH(NMe₂)₃, tris(dimethylamino)silane (3DMAS)", "HNMe₂, dimethylamine"], "series": [{"series": "on several surfaces: SiH(NMe₂)₃ binds at X–H and loses NMe₂ as HNMe₂", "what_changes": "the surface", "here": "Si(100)-(2×1), with one OH and one H on each dimer, and every OH on the same side of the row"}, {"series": "on Si(100)-(2×1), with one OH and one H on each dimer, and every OH on the same side of the row: a precursor of Si binds at O–H and loses NMe₂ as HNMe₂", "what_changes": "the rest of the precursor", "here": "SiH(NMe₂)₃"}, {"series": "on Si(100)-(2×1), with one OH and one H on each dimer, and every OH on the same side of the row: SiH(NMe₂)₃ loses one NMe₂ after another, the first as it arrives from the gas", "what_changes": "the number of ligands already lost", "here": 0}], "method": {"slab": "The slab was cut from the bulk crystal, with 7 atomic layers and an H-capped back. The lowest 2 layers and their H are held. The best arrangements from annealing with the learned potential PET-MAD-S were at most 0.01 eV lower in DFT. The cell has r²SCAN+rVV10's own lattice constants. For this record DFT relaxed all but the 32 held atoms of the slab's 84 (Si₅₆H₂₄O₄), in a periodic cell of 10.87 by 10.87 Å at 90° (1.18 nm²) that is 30 Å high. Any DFT that went into making the slab beforehand, as for its lattice constants, was done in our DFT code, another plane-wave PAW code.", "dft": "Plane-wave PAW DFT in VASP 6.6.1, with a cutoff of 500 eV, a 2×2 mesh of k-points shifted from Γ by 0.5 and 0.5 of a step, Gaussian smearing of 0.01 eV and a dipole correction. Each gas is one molecule in a box, at the same cutoff. The PAW datasets are VASP's C_GW_new, H_GW, N_GW_new, O_GW_new and Si, whose projectors are applied in real space on slabs. Structures were converged on r²SCAN+rVV10's own forces, to 0.03 eV/Å unless a doubt says otherwise, by our optimiser, in which a learned potential only chooses the next point. Each energy is then a single point from a fresh start, with its total moment held at a whole number. Where a closed shell on a slab had orbitals that polarise easily, or a narrow gap, a start with opposed moments was tried too, and a triplet if that won, if the gap was narrow or, in r²SCAN+rVV10, if one atom had filled and empty levels close together. A molecule with a small gap was tried at other total moments. Other methods began from r²SCAN+rVV10's moments, and on a slab kept an open shell's total. The lowest state is given, and that search can miss a lower one. The values in HSE06-D3(BJ), rev-vdW-DF2 and RPBE are such single points on r²SCAN+rVV10's structures, and not those methods' own minima or saddles. RPBE has no dispersion term, so can put a state that dispersion binds, as it does a large adsorbed molecule, far too high. Short launches in RPBE start each run, seed its spins, and print the charges of r²SCAN+rVV10's orbitals, which they then hold still. Their energies and forces, of which VASP can warn, aren't used.", "search": "Paths were searched with the potential PET-MAD (PET-MAD-S 1.6, learned from r²SCAN without spin), with D3(BJ) added. From 2 choices of reacting atoms it relaxed 224 poses with the bonds half made, tried to climb from 32 of them to saddles, and drove the bonds from 20 other starts, and found 51 paths, repeats included. A second learned potential made 171 further searches for saddles and relaxed 200 poses of the adsorbed gas. 7 of the lowest paths were then tried in DFT. The record gives one that runs downhill from the gas if there is one, and otherwise the lowest, preferring those without side reactions. Each saddle has a negative curvature in DFT, and was followed down on both sides. A lower path, or another reaction altogether, may exist. Any barrier between the gas and the path's start wasn't searched for in DFT.", "clusters": "A value “on a cluster” is the slab's in HSE06-D3(BJ), plus the named method's less HSE06-D3(BJ)'s on C6H23N3OSi2, which is cut from each structure around the reacting atoms, with H on its 3 cut bonds. A gas is its own cluster. Those runs are PySCF's, all-electron and scalar-relativistic (X2C), with density fitting and no counterpoise correction. The functionals are in x2c-TZVPPall with added diffuse functions, and the VV10 and rVV10 terms are evaluated on densities that were converged without them. Whatever the cluster leaves out, such as most of a molecule's binding by dispersion, stays the hybrid's. As a test of the cut, the change from r²SCAN+rVV10 to HSE06-D3(BJ) in the barrier differs by 0.00 eV between cluster and slab, or 1% of that value. In six other cases, ωB97M-V's values on a cluster lay a mean 0.07 eV (6%) from its values on the whole slab in our DFT code, mostly binding more, and 0.19 eV (25%) for one adsorption.", "zero_point_terms": "They are harmonic, from the vibrations of 16 atoms at and around the reacting bonds, with all the others held. Each is for r²SCAN+rVV10's own states, and needn't suit a method whose value is between others. None is given for a value whose free molecule isn't wholly among those atoms. DFT's are from central differences of 0.03 Å, which soften the turning of an X–H, so that a free H₂'s or HF's reads up to about 200i cm⁻¹. "}, "known_errors": ["This sort of step missed our check against measurements. Against 4 measured apparent activation energies, of silanes with silica's OH and of water with Al–CH₃, with zero-point terms added, r²SCAN+rVV10 was off by 0.27 eV on average (31% of their mean size), and too low in 2. On the same structures the error was 0.26 eV (30%) in HSE06-D3(BJ), 0.28 eV (33%) in rev-vdW-DF2, 0.48 eV (56%) in RPBE. Of 5 differences over 0.3 eV between those cases, r²SCAN+rVV10 had the right sign in 3, and was off by 0.45 eV (55%) on average. One reference was measured in supercritical CO₂, and one is our slope through two measured rates. No barrier of a metal precursor, or on a nitride, was checked. As a rough test of energies, one molecule's ligand exchanges in r²SCAN+rVV10 released this share of a whole cycle's measured heat, which includes the film's condensation: 72% for Al₂O₃. These checks, and any counts of repeated searches, are from calculations in our DFT code, another code. On our DFT code's structures for 81 cases, VASP's barriers and energies differed from that code's by a mean 0.016 eV in r²SCAN+rVV10 (1.4% of their mean size), by 0.009 eV or less in HSE06-D3(BJ) and RPBE (under 1%), and by 0.031 eV in rev-vdW-DF2 (3%). In the 38 quickest of 64 cases that were repeated whole, r²SCAN+rVV10's values differed by a median 0.013 eV (1%). But three of those searches ended with another path or site, and had values up to fourfold, or 1.5 eV, apart.", "In 97 random steps of this kind, searched with one potential, a second search with twice the tries found a path more than 0.1 eV lower, or one with no barrier, in 16, where barriers averaged 0.9 eV. Three slower ones hadn't ended, and neither search can find a mechanism that wasn't among its routes.", "In our DFT code, a finer k-mesh moved barriers and reaction energies by under 0.01 eV on average (under 1%), and by 0.17 eV at most.", "Energies are electronic ones, extrapolated to no smearing, with no zero-point, thermal or entropy terms and no spin–orbit coupling. They hold for this slab and coverage, and the slab's size wasn't varied for this case."], "reacting_bonds": {"site_and_mechanism": "at an OH bonded to one Si, with that group's own hydrogen", "bonds_to_form": ["H84–N97", "Si85–O83"], "bonds_to_break": ["O83–H84"], "bonds_free_to_break_or_stay": ["Si85–N97"]}, "outcome": "One saddle was found on the path. The path's largest rise is from the path's end to the products apart.", "values": [{"quantity": "barrier", "definition": "The energy of the saddle less that of the path's start.", "eV": {"r²SCAN+rVV10": 0.37, "HSE06-D3(BJ)": 0.41, "rev-vdW-DF2": 0.32, "RPBE": 0.23, "ωB97M-V on a cluster": 0.38}, "agreement": "The slab's 3 methods with dispersion span 0.09 eV, or 24% of r²SCAN+rVV10's value.", "zero_point_term_to_add_eV": {"r²SCAN+rVV10": 0.02}}, {"quantity": "saddle's energy from the gas", "definition": "The energy of the saddle less that of the reactants apart. It's negative where the saddle lies below the gas's level.", "eV": {"r²SCAN+rVV10": -0.45, "HSE06-D3(BJ)": -0.41, "rev-vdW-DF2": -0.47, "RPBE": 0.84, "ωB97M-V on a cluster": -0.42}, "agreement": "The slab's 3 methods with dispersion agree on the sign, and span 0.06 eV, or 13% of r²SCAN+rVV10's value. RPBE, without dispersion, has the opposite sign to r²SCAN+rVV10."}, {"quantity": "reverse barrier", "definition": "The energy of the saddle less that of the path's end.", "eV": {"r²SCAN+rVV10": 1.16, "HSE06-D3(BJ)": 1.27, "rev-vdW-DF2": 1.1, "RPBE": 1.35, "ωB97M-V on a cluster": 1.26}, "agreement": "The slab's 3 methods with dispersion span 0.17 eV, or 15% of r²SCAN+rVV10's value.", "zero_point_term_to_add_eV": {"r²SCAN+rVV10": 0.01}}, {"quantity": "largest rise", "definition": "Each method's own largest rise from one state to a later one, between the reactants and the products, among the states that it calculated. In r²SCAN+rVV10 it's from the path's end to the products apart.", "eV": {"r²SCAN+rVV10": 0.42, "HSE06-D3(BJ)": 0.44, "rev-vdW-DF2": 0.42, "RPBE": 0.84, "ωB97M-V on a cluster": 0.43}, "agreement": "The slab's 3 methods with dispersion span 0.02 eV, or 5% of r²SCAN+rVV10's value.", "zero_point_term_to_add_eV": {"r²SCAN+rVV10": -0.02}}, {"quantity": "adsorption energy", "definition": "The energy of the path's start less that of the reactants apart. It's negative where the gas binds, before it reacts. Only places near the reacting sites were searched.", "eV": {"r²SCAN+rVV10": -0.82, "HSE06-D3(BJ)": -0.82, "rev-vdW-DF2": -0.78, "RPBE": 0.62, "ωB97M-V on a cluster": -0.81}, "agreement": "The slab's 3 methods with dispersion agree on the sign, and span 0.04 eV, or 5% of r²SCAN+rVV10's value. RPBE, without dispersion, has the opposite sign to r²SCAN+rVV10."}, {"quantity": "reaction energy", "definition": "The energy of the products apart less that of the reactants apart. It's negative where the step releases energy. The surface after was relaxed from this path's end, and may not be in its lowest form.", "eV": {"r²SCAN+rVV10": -1.18, "HSE06-D3(BJ)": -1.25, "rev-vdW-DF2": -1.14, "RPBE": -0.62, "ωB97M-V on a cluster": -1.26}, "agreement": "The slab's 3 methods with dispersion agree on the sign, and span 0.11 eV, or 9% of r²SCAN+rVV10's value. RPBE, without dispersion, has the same sign as r²SCAN+rVV10."}, {"quantity": "reaction energy to the lowest product found", "definition": "The same equation's energy, to the lowest product of a separate search over sites and conformers, which a learned potential proposed and DFT relaxed. No path to that product was calculated. This case's series take this value. Its route or site, before it relaxed: at an OH bonded to one Si, with that group's own hydrogen. In it O83 is bonded to Si85 and Si56; Si85 is bonded to H86, O83, N88 and N106. It's the lower of the two in r²SCAN+rVV10, but in RPBE the product of the plain reaction energy lies lower.", "eV": {"r²SCAN+rVV10": -1.25, "HSE06-D3(BJ)": -1.29, "rev-vdW-DF2": -1.19, "RPBE": -0.5}, "agreement": "The slab's 3 methods with dispersion agree on the sign, and span 0.10 eV, or 8% of r²SCAN+rVV10's value. RPBE, without dispersion, has the same sign as r²SCAN+rVV10."}, {"quantity": "reaction energy before anything leaves", "definition": "The energy of the path's end less that of the reactants apart.", "eV": {"r²SCAN+rVV10": -1.6, "HSE06-D3(BJ)": -1.68, "rev-vdW-DF2": -1.57, "RPBE": -0.51, "ωB97M-V on a cluster": -1.69}, "agreement": "The slab's 3 methods with dispersion agree on the sign, and span 0.11 eV, or 7% of r²SCAN+rVV10's value. RPBE, without dispersion, has the same sign as r²SCAN+rVV10."}, {"quantity": "desorption energy of what leaves", "definition": "The energy of the products apart less that of the path's end. It includes the surface's relaxation afterwards, and no barrier to it was searched for.", "eV": {"r²SCAN+rVV10": 0.42, "HSE06-D3(BJ)": 0.44, "rev-vdW-DF2": 0.42, "RPBE": -0.11, "ωB97M-V on a cluster": 0.43}, "agreement": "The slab's 3 methods with dispersion agree on the sign, and span 0.02 eV, or 5% of r²SCAN+rVV10's value. RPBE, without dispersion, has the opposite sign to r²SCAN+rVV10.", "zero_point_term_to_add_eV": {"r²SCAN+rVV10": -0.02}}], "notes": ["Where two minima follow each other on the path, the saddle between them wasn't located. They can differ in conformation or in bonding.", "No rate is given, since the barrier or the vibrations that were calculated don't support one.", "HSE06-D3(BJ)'s exact exchange is on VASP's coarser grid (PRECFOCK = Fast). "], "states": {"about": "All of these are r²SCAN+rVV10's, unless a key names another method. An atom's number is its place in the cell, and a bonded neighbour is any atom within about 1.3 times the sum of the covalent radii, which at a saddle can be a mere contact. Energies count from the surface before the step, with any arriving gas far away. An imaginary wavenumber is from DFT's curvature along a direction that the optimiser's model gave, so its size is roughly a lower limit. Stiff vibrations are the harmonic ones above 1300 cm⁻¹, of the atoms around the reacting bonds alone. A slab's gap and edges are those of the whole thin slab at its k-points, surface states and underside included, so they aren't the material's own. Those points omit Γ, so they can overstate even the slab's gap, and serve only to compare states. Where a molecule has no bound empty level, its LUMO is a state of its box. The dipole is the whole cell's, and is positive where its positive end is on top. Bader's charges are left out where their basins were doubtful, and on a slab with covalent bonds between like atoms, where their signs can mislead. Hirshfeld's are on another scale, and are usually several times smaller. ", "in_order": [{"state": "the surface before the step", "is": "a minimum", "lengths_Å": {"O83–H84": 0.96}, "stiff_vibrations_per_cm": [3787], "bonded_neighbours_Å": {"O83": "H84 0.96, Si56 1.67", "H84": "O83 0.96"}, "hirshfeld_charges_e": {"O83": -0.3, "H84": 0.17}, "gap_eV": {"r²SCAN+rVV10": 1.55, "HSE06-D3(BJ)": 1.99}, "band_edges_from_the_vacuum_eV": {"r²SCAN+rVV10": {"highest_filled": -4.93, "lowest_empty": -3.39}, "HSE06-D3(BJ)": {"highest_filled": -5.25, "lowest_empty": -3.26}}, "dipole_e_Å": 0.22}, {"state": "the arriving gas", "is": "a molecule of SiC₆H₁₉N₃", "lengths_Å": {"Si85–N97": 1.72}, "bonded_neighbours_Å": {"Si85": "H86 1.49, N88 1.71, N106 1.72, N97 1.72", "N97": "C98 1.45, C96 1.45, Si85 1.72"}, "hirshfeld_charges_e": {"Si85": 0.41, "N97": -0.18}, "homo_lumo_gap_eV": {"r²SCAN+rVV10": 4.68, "HSE06-D3(BJ)": 5.06}}, {"state": "the path's start", "is": "a minimum", "energy_eV": -0.82, "lengths_Å": {"H84–N97": 1.68, "Si85–O83": 3.48, "O83–H84": 1.0, "Si85–N97": 1.75}, "bonded_neighbours_Å": {"O83": "H84 1.00, Si56 1.63", "H84": "O83 1.00", "Si85": "H86 1.48, N88 1.71, N106 1.74, N97 1.75", "N97": "C98 1.46, C96 1.47, Si85 1.75"}, "hirshfeld_charges_e": {"O83": -0.3, "H84": 0.09, "Si85": 0.42, "N97": -0.15}, "gap_eV": {"r²SCAN+rVV10": 1.54, "HSE06-D3(BJ)": 1.98}, "dipole_e_Å": 0.69}, {"state": "the saddle", "is": "a saddle", "energy_eV": -0.45, "lengths_Å": {"H84–N97": 1.07, "Si85–O83": 2.45, "O83–H84": 1.53, "Si85–N97": 1.87}, "angles_deg": {"O83–H84–N97": 135, "Si85–N97–H84": 94, "H84–O83–Si85": 63, "N97–Si85–O83": 66}, "bonded_neighbours_Å": {"O83": "Si56 1.60", "H84": "N97 1.07", "Si85": "H86 1.47, N106 1.72, N88 1.72, N97 1.87", "N97": "H84 1.07, C98 1.47, C96 1.48, Si85 1.87"}, "hirshfeld_charges_e": {"O83": -0.36, "H84": 0.09, "Si85": 0.44, "N97": -0.06}, "gap_eV": {"r²SCAN+rVV10": 1.5, "HSE06-D3(BJ)": 1.95}, "dipole_e_Å": 1.01}, {"state": "intermediate 1", "is": "a minimum", "energy_eV": -0.98, "lengths_Å": {"H84–N97": 1.02, "Si85–O83": 1.75, "O83–H84": 2.08, "Si85–N97": 2.07}, "bonded_neighbours_Å": {"O83": "Si56 1.62, Si85 1.75", "H84": "N97 1.02", "Si85": "H86 1.50, O83 1.75, N106 1.77, N88 1.78, N97 2.07", "N97": "H84 1.02, C96 1.48, C98 1.48, Si85 2.07"}, "hirshfeld_charges_e": {"O83": -0.31, "H84": 0.11, "Si85": 0.41, "N97": -0.06}, "gap_eV": {"r²SCAN+rVV10": 1.53, "HSE06-D3(BJ)": 1.98}, "dipole_e_Å": 0.67}, {"state": "the path's end", "is": "a minimum", "energy_eV": -1.6, "lengths_Å": {"H84–N97": 1.02, "Si85–O83": 1.63, "O83–H84": 3.37, "Si85–N97": 4.81}, "bonded_neighbours_Å": {"O83": "Si85 1.63, Si56 1.65", "H84": "N97 1.02", "Si85": "H86 1.48, O83 1.63, N88 1.69, N106 1.75", "N97": "H84 1.02, C96 1.45, C98 1.45"}, "hirshfeld_charges_e": {"O83": -0.29, "H84": 0.09, "Si85": 0.45, "N97": -0.15}, "gap_eV": {"r²SCAN+rVV10": 1.54, "HSE06-D3(BJ)": 1.98}, "dipole_e_Å": 0.42}, {"state": "the surface after the step", "is": "a minimum", "lengths_Å": {"Si85–O83": 1.63}, "stiff_vibrations_per_cm": [2235], "bonded_neighbours_Å": {"O83": "Si85 1.63, Si56 1.65", "Si85": "H86 1.48, O83 1.63, N88 1.70, N106 1.75"}, "hirshfeld_charges_e": {"O83": -0.3, "Si85": 0.45}, "gap_eV": {"r²SCAN+rVV10": 1.54, "HSE06-D3(BJ)": 1.99}, "band_edges_from_the_vacuum_eV": {"r²SCAN+rVV10": {"highest_filled": -4.45, "lowest_empty": -2.91}, "HSE06-D3(BJ)": {"highest_filled": -4.79, "lowest_empty": -2.8}}, "dipole_e_Å": 0.53}, {"state": "the leaving gas", "is": "a molecule of C₂H₇N", "lengths_Å": {"H84–N97": 1.01}, "bonded_neighbours_Å": {"H84": "N97 1.01", "N97": "H84 1.01, C98 1.45, C96 1.45"}, "hirshfeld_charges_e": {"H84": 0.1, "N97": -0.17}, "homo_lumo_gap_eV": {"r²SCAN+rVV10": 5.13, "HSE06-D3(BJ)": 5.61}}]}, "structures": {"about": "Positions in Å of the reacting groups and the atoms that hold them, with the vacuum along +z. The slab is periodic in its plane, so two bonded atoms may be printed a cell apart. The minima and saddles are r²SCAN+rVV10's.", "the path's start": "Si56 11.47 2.13 15.02; O83 11.33 2.24 16.64; H84 10.77 2.86 17.21; Si85 8.34 3.18 18.15; H86 8.02 3.30 16.71; C87 6.04 4.79 18.39; N88 7.09 3.98 19.00; C89 7.02 3.96 20.44; H90 5.05 4.41 18.67; H91 6.12 4.76 17.31; H92 6.11 5.84 18.71; H93 7.82 3.33 20.86; H94 6.06 3.56 20.79; H95 7.14 4.97 20.87; C96 10.30 5.04 17.55; N97 9.95 3.83 18.31; C98 10.58 3.85 19.63; H99 9.96 4.96 16.52; H100 11.39 5.15 17.53; H101 9.86 5.94 17.99; H102 11.67 3.84 19.52; H103 10.29 2.98 20.21; H104 10.30 4.75 20.19; C105 7.22 0.92 19.28; N106 8.42 1.53 18.71; C107 9.62 0.77 19.04; H108 6.33 1.46 18.99; H109 7.27 0.90 20.38; H110 7.13 -0.12 18.93; H111 9.52 -0.26 18.68; H112 10.50 1.20 18.56; H113 9.78 0.73 20.13", "the saddle": "Si56 11.35 2.18 15.03; O83 10.94 2.47 16.54; H84 11.34 3.51 17.59; Si85 9.28 3.00 18.26; H86 8.59 3.26 16.98; C87 6.96 4.37 19.00; N88 8.19 3.71 19.39; C89 8.35 3.64 20.83; H90 6.08 3.87 19.44; H91 6.85 4.37 17.92; H92 6.95 5.42 19.34; H93 9.24 3.06 21.10; H94 7.49 3.15 21.31; H95 8.45 4.64 21.28; C96 10.57 5.42 17.83; N97 10.82 4.06 18.36; C98 11.54 4.09 19.64; H99 10.17 5.33 16.81; H100 11.51 5.96 17.79; H101 9.85 5.93 18.46; H102 12.51 4.57 19.48; H103 11.70 3.07 19.99; H104 10.97 4.65 20.38; C105 8.61 0.70 19.65; N106 9.61 1.41 18.84; C107 10.84 0.65 18.76; H108 7.66 1.24 19.65; H109 8.95 0.58 20.68; H110 8.44 -0.29 19.22; H111 10.67 -0.33 18.29; H112 11.58 1.17 18.16; H113 11.24 0.46 19.77", "the path's end": "Si56 11.38 2.20 14.95; O83 11.00 2.58 16.50; H84 14.18 2.24 17.56; Si85 9.79 2.76 17.59; H86 8.49 3.12 16.98; C87 9.34 5.08 19.06; N88 10.19 3.97 18.71; C89 11.52 4.04 19.29; H90 9.19 5.13 20.15; H91 8.36 4.98 18.58; H92 9.77 6.04 18.73; H93 12.13 3.18 19.00; H94 11.47 4.07 20.39; H95 12.05 4.94 18.95; C96 15.11 3.30 19.02; N97 14.47 2.09 18.52; C98 15.36 0.94 18.59; H99 14.46 4.16 18.83; H100 16.09 3.50 18.55; H101 15.27 3.20 20.10; H102 16.30 1.08 18.03; H103 14.86 0.05 18.19; H104 15.61 0.74 19.63; C105 8.60 1.12 19.36; N106 9.57 1.16 18.26; C107 10.72 0.30 18.51; H108 7.75 1.77 19.14; H109 9.05 1.44 20.31; H110 8.22 0.10 19.48; H111 10.39 -0.74 18.61; H112 11.43 0.35 17.69; H113 11.25 0.57 19.44"}, "run_times": ["search for the step's paths with the learned potential PET-MAD and D3(BJ) (113 atoms): 3,521 s on 16 vCPUs (AMD EPYC).", "first guesses at the step's saddles with the learned potential PET-MAD and D3(BJ) (113 atoms): 395 s on 16 vCPUs (AMD EPYC).", "searches for saddles and their ends with a learned potential, and not DFT, 3 runs (113 atoms): 39 to 176 s each on one shared H100.", "relaxations with a learned potential, and not DFT, 2 runs (103 to 113 atoms): 27 to 43 s each on one shared H100.", "checks of the proposed structures with the learned potential PET-MAD and D3(BJ), 2 runs (113 atoms): 64 to 262 s each on 8 vCPUs (AMD EPYC).", "search for the lowest product with the learned potential PET-MAD and D3(BJ) (113 atoms): 456 s on 16 vCPUs (Intel Xeon).", "single points of a molecule or a capped cluster in HSE06-D3(BJ), ωB97M-V, r²SCAN+rVV10, in a triple-zeta basis, in PySCF, 4 runs (6 to 29 atoms): 25 to 279 s each on 8 vCPUs (AMD EPYC, Intel Xeon).", "single points of a molecule or a capped cluster in HSE06-D3(BJ), ωB97M-V, r²SCAN+rVV10, in a triple-zeta basis, in PySCF, 4 runs (35 atoms): 284 to 341 s each on 16 vCPUs (AMD EPYC)."]}